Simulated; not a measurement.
{"formula": "CeS", "space_group": "Fm-3m", "property": "relaxed structure and ground state", "method": {"name": "r²SCAN+D3", "program": "dft", "in_general": "The crystal is relaxed with density functional theory in a plane-wave PAW code, using r²SCAN+D3, with spin. That is r²SCAN, a meta-GGA functional, with the D3(BJ) correction for dispersion forces. DFT starts from a learned potential's guess (PET-MAD or PET-OMat) where that lies near the starting structure, and from the starting structure too where the guess goes far. A few collinear magnetic orders are tried wherever a moment survives, and the relaxation keeps the starting symmetry unless such an order lowers it. All this is at 0 K, for perfectly ordered crystals, without zero-point energy, spin–orbit coupling or a Hubbard U. D3 adds an attraction between pairs of atoms, whose strength goes by their elements and their numbers of neighbours. It is used with Becke–Johnson damping and without its three-body term. D4 has one, but its pair terms differ too, since they depend on charges and have other fitted numbers. In the binding between layers, chains or molecules, that difference outweighed the triples in about half of 38 crystals that we compared. For some elements the pairs' strength can change abruptly with the number of neighbours, which put steps of up to 75 meV per atom in the energies of their measured crystals as we scaled the cells. Such steps turned up with Cr, Mn, Fe, Co, Ni, Ge, Mo, Tc, Ru, Pd, In, Sn, W, Re, Tl and Pb, though seldom with some of them.", "caveats": ["The ground state's runs didn't search the filling of the open d or f shell, so a state of lower energy, perhaps with a gap, may have been missed."]}, "notes": ["r²SCAN leaves the 4f electron of trivalent Ce at the Fermi level, which can make an insulator a metal. A partly filled 4f shell has several states in r²SCAN, and a calculation can end in one that is up to 0.1 eV per atom above the lowest."], "values": {"volume_Å3_per_atom": 24.07, "density_g_per_cm3": 5.94, "formation_energy_eV_per_atom": -2.354, "band_gap_eV": 0.0, "magnetic_order": "antiferromagnetic", "net_spin_moment_μB_per_formula_unit": 0.0, "largest_atomic_spin_moment_μB": 1.01}, "structure": {"cell": {"a": 5.775}, "sites": [["Ce", "4a", 0, 0, 0], ["S", "4b", 0.5, 0.5, 0.5]], "relaxed_in": "r²SCAN+D3", "starting_structure": "a measured one from the Crystallography Open Database", "before_relaxation": {"space_group": "Fm-3m", "cell": {"a": 5.778}, "sites": [["Ce", "4a", 0, 0, 0], ["S", "4b", 0.5, 0.5, 0.5]]}}, "measured": ["Measured at an unlisted temperature: a = 5.778 Å (Wyckoff, Crystal Structures, volume 1, 1963; COD 9008614). The relaxed volume is 0.2% smaller."], "notes_on_the_results": {"notes": ["Relaxed CeS: space group Fm-3m, 2 atoms in the primitive cell, 24.07 Å³ per atom, 5.94 g/cm³", "Neighbours: Ce has 6 S at 2.89 Å [CeS₆ octahedron]. S has 6 Ce at 2.89 Å.", "Formation energy: −2.354 eV per atom, from fcc Ce (space group Fm-3m) and orthorhombic S₈ (space group Fddd).", "Magnetism: antiferromagnetic, with no net moment. Spins are opposed in 2/3 of the Ce–Ce pairs at 4.08 Å and in 1/3 at 5.77 Å. The pairs that S bridges at over 140° are Ce–S–Ce at 5.77 Å (180°), 1/3 opposed. The moments within atomic spheres, whose radii are about 0.4 of each atom's shortest bond and so grow with it, are Ce ±1.01 μB.", "This is the lowest state found from five collinear starts. On the structure relaxed from parallel spins, rougher runs with fewer k-points give the states these energies in meV per Ce, by the share of Ce–Ce pairs that are opposed: this order (2/3 at 4.08 Å and 1/3 at 5.77 Å), −17.1; 2/3 at 4.08 Å and none at 5.77 Å, −11.6; parallel, 0; half at 4.08 Å and all at 5.77 Å, +74. With the full k-points, and relaxed only where that promised a gain, this state lies 14.3 meV per Ce below parallel spins. This order promised next to none, so its structure is the one to which the parallel start relaxed. The list leaves out the state without moments, which lies at +209.", "Band gap (r²SCAN+D3): none, so it is a metal. The density of states at the Fermi level, averaged over about 0.1 eV, is 0.84 per eV per atom."]}, "run_times": {"this_calculation": ["r²SCAN+D3 single point, 7 runs: from 3 s (2 atoms, 10×10×10 k-mesh, light settings) to 23 s (8 atoms, 432 k-points, spin-polarised, light settings) on 4 vCPUs, summing to 69 s.", "r²SCAN+D3 single point (8 atoms, 1,024 k-points, spin-polarised): 30 s on 16 vCPUs (AMD EPYC).", "r²SCAN+D3 relaxation, 2 runs (2 atoms, spin-polarised): 20 s (2,000 k-points, 5 steps) and 45 s (16×16×16 k-mesh, 4 steps) on 4 vCPUs.", "r²SCAN+D3 relaxation (4 atoms, 2,048 k-points, spin-polarised, 4 steps): 51 s on 16 vCPUs (AMD EPYC).", "r²SCAN+D3 single point with band energies (8 atoms, 1,024 k-points, bands at 105 k-points, spin-polarised): 43 s on 16 vCPUs (AMD EPYC).", "s-dftd3, D3 dispersion energies at several volumes (2 atoms): 1 s on 4 vCPUs (AMD EPYC).", "Together these used 42 vCPU-minutes."]}}